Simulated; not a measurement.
{"formula": "NaNO2", "space_group": "Imm2", "property": "spontaneous polarisation and its reversal", "method": {"name": "r²SCAN, with a search for a non-polar structure from which the Berry phase could be followed, at 0 K", "program": "The DFT code, with our own scripts for that search", "known_error": "In our tests on eight crystals a second program repeated the reference's energy within about 4 meV per atom, but those references all had sound paths to their crystals, and lay less than 200 meV per atom above them."}, "notes": ["The reference was relaxed with its symmetry held, and is given with its own axes, origin and order of sites.", "References were sought only in the crystal's primitive cell. An antipolar order that needs a larger cell wasn't tried, and could lie far lower, even below the crystal.", "The remaining notes are on the crystal's structure and ground state.", "The gap in r²SCAN is typically 20 to 30% too narrow, by our tests."], "caution": "Some of these results are doubtful; see the notes after them.", "structure": {"cell": {"a": 3.489, "b": 5.388, "c": 5.515}, "sites": [["Na", "2a", 0, 0, 0], ["N", "2a", 0, 0, 0.464], ["O", "4d", 0, 0.196, 0.5876]], "relaxed_in": "r²SCAN", "starting_structure": "a measured one from the Crystallography Open Database"}, "values": {"spontaneous_polarisation_μC_per_cm2": null, "switching_barrier_upper_bound_meV_per_atom": null, "polar_well_depth_upper_bound_meV_per_atom": null, "ideal_switching_field_upper_bound_MV_per_cm": null, "reference_energy_above_the_crystal_meV_per_atom": 1253, "reference_structure": {"space_group": "Immm", "cell": {"a": 4.003, "b": 5.055, "c": 5.066}, "sites": [["Na", "2a", 0, 0, 0], ["N", "2c", 0.5, 0.5, 0], ["O", "4h", 0, 0.2554, 0.5]]}}, "ground_state": {"method": "r²SCAN", "program": "dft", "energy_above_hull_meV_per_atom": 29, "magnetic_order": "none"}, "notes_on_the_results": {"notes": ["No polarisation or barrier is given. The reference is a non-polar structure halfway to the reversed crystal, but it has no gap, or one under 0.15 eV, in r²SCAN (whose gaps are usually too narrow). Each atom is taken straight to a nearby place of its kind in the reversed copy, so routes on which a group turns far, and most on which layers slide, aren't tried.", "The reference lies so high that it says little of how firmly the crystal is polar, and no depth is given for the polar well.", "The search went on to far references, which take a large shear, or a shift of over 1.2 Å for some atom or 0.56 Å as a root mean square, but any that DFT was given couldn't be relaxed, or changed too far as it relaxed."]}, "run_times": {"this_property": ["r²SCAN relaxation, 4 runs (4 atoms): from 8 s (180 k-points, 10 steps) to 13 s (972 k-points, 7 steps) on 4 vCPUs (AMD EPYC), summing to 40 s.", "r²SCAN relaxation, 2 runs (4 atoms, 6 steps): 14 s (17×17×17 k-mesh) and 14 s (5,200 k-points) on 16 vCPUs (AMD EPYC).", "Together these used 10 vCPU-minutes."]}}